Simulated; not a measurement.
{"formula": "Pd13Al2", "space_group": "P-1", "property": "relaxed structure and formation energy", "method": {"name": "r²SCAN", "program": "dft", "known_error": "On alloys and other crystals with few anions or none in our tests, it missed measured formation enthalpies by 0.05 eV per atom and volumes by 1.5% on average. Its competing phases and elements may have used any of our builds. Put on one zero, their energies agreed within 0.13 meV per atom in nine of ten, but about one magnetic run in fifty ended in another state."}, "notes": ["A learned potential took the relaxation's first steps, and DFT finished it. No distortion of lower symmetry was looked for, except any that an order of spins or orbitals brings, so the crystal may be unstable against one.", "The hull is built from a list of measured and predicted phases of these elements, in the same method. Most of those were relaxed by a learned potential and then loosely by DFT, which in a few left the potential's cell as it was.", "In our tests the cohesive energies of 22 transition metals missed by 0.4 eV per atom on average, and a compound carries its elements' errors in proportion.", "The states at the Fermi level are averaged over about 0.1 eV.", "A label such as Pd1 counts that element's sites, in the structure's order.", "The formation energy is relative to fcc Pd (ferromagnetic in r²SCAN, unlike the real metal; the moments lower that metal by about 10 meV per Pd atom) and fcc Al.", "Our list of phases has no other structure of this formula, so none was compared."], "values": {"formation_energy_eV_per_atom": -0.351, "energy_above_hull_meV_per_atom": 19, "cohesive_energy_eV_per_atom": 4.38, "band_gap_eV": 0.0, "states_at_fermi_level_per_eV_per_atom": 1.06, "unenhanced_sommerfeld_coefficient_mJ_per_K2_per_mol_of_atoms": 2.49, "density_g_per_cm3": 10.82, "volume_Å3_per_atom": 14.7, "magnetic_order": "none", "dimensions_of_bonding": 3, "is_polar": false, "nearest_neighbours_Å": {"Pd–Al": 2.64, "Pd–Pd": 2.67}, "neighbours": {"Pd1": "10 Pd at 2.68 to 2.82 Å and 2 Al at 2.80 Å [cuboctahedron]", "Pd2 and Pd6": "2 Al at 2.64 to 2.70 Å and 10 Pd at 2.72 to 2.88 Å [cuboctahedron]", "Pd3 and Pd5": "2 Al at 2.66 to 2.72 Å and 10 Pd at 2.67 to 2.88 Å [cuboctahedron]", "Pd4 and Pd7": "11 Pd at 2.70 to 2.88 Å and 1 Al at 2.65 to 2.79 Å [cuboctahedron]", "Al": "11 Pd at 2.64 to 2.80 Å and 1 Al at 3.04 Å [cuboctahedron]"}, "lowest_mixture_of_other_formulas": [{"formula": "Pd5Al", "space_group": "Pnma", "share_of_atoms": 0.8, "formation_energy_eV_per_atom": -0.463, "structure_is_from": "the Materials Project"}, {"formula": "Pd", "share_of_atoms": 0.2}], "energy_above_that_mixture_meV_per_atom": 19}, "structure": {"cell": {"a": 6.007, "b": 6.241, "c": 6.751, "alpha": 67.96, "beta": 70.14, "gamma": 83.78}, "sites": [["Pd", "1a", 0, 0, 0], ["Pd", "2i", 0.0669, 0.7306, 0.4004], ["Pd", "2i", 0.1868, 0.2178, 0.1871], ["Pd", "2i", 0.267, 0.9357, 0.5934], ["Pd", "2i", 0.3186, 0.6639, 0.9962], ["Pd", "2i", 0.4045, 0.4019, 0.3943], ["Pd", "2i", 0.4622, 0.1362, 0.8019], ["Al", "2i", 0.1449, 0.466, 0.7806]], "relaxed_in": "r²SCAN", "before_relaxation": {"source": "a calculated one from the Alexandria database", "space_group": "P-1", "cell": {"a": 6.063, "b": 6.299, "c": 6.825, "alpha": 67.93, "beta": 70.17, "gamma": 83.74}, "sites": [["Pd", "1a", 0, 0, 0], ["Pd", "2i", 0.067, 0.7306, 0.4006], ["Pd", "2i", 0.1864, 0.2184, 0.1865], ["Pd", "2i", 0.2669, 0.9362, 0.5932], ["Pd", "2i", 0.3188, 0.6642, 0.996], ["Pd", "2i", 0.4047, 0.4017, 0.3942], ["Pd", "2i", 0.4625, 0.1361, 0.8018], ["Al", "2i", 0.1455, 0.4655, 0.7796]]}}, "notes_on_the_results": {"notes": ["The relaxed crystal is itself among the listed phases, one from Alexandria.", "No lower state came from starting with parallel or opposed spins."]}, "run_times": {"relaxation_and_ground_state": ["The learned potential PET-MAD, first guess at the structure, which DFT may not use (15 atoms): 13 s on 4 vCPUs (Intel Xeon).", "r²SCAN single point, 15 runs (15 atoms): from 12 s (48 k-points, spin-polarised) to 32 s (150 k-points, spin-polarised, light settings) on 16 vCPUs (AMD EPYC), summing to 5.2 min.", "r²SCAN relaxation (15 atoms, 180 k-points, 5 steps): 32 s on 16 vCPUs (AMD EPYC).", "r²SCAN single point with band energies (15 atoms, 245 k-points, bands at 533 k-points): 38 s on 16 vCPUs (AMD EPYC).", "Together these used 1.7 vCPU-hours."]}}